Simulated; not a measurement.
{"series": "Capture at the levels of Cu_Ga–v_As in zinc-blende GaAs", "what_changes": "the charge", "about": "These values are gathered from the members' own records, and the series may have further members that aren't given here. A pair of members is compared in the methods that have both. The methods disagree on it if two put it in opposite orders, each by more than any stated margin, and it's otherwise too close to tell if one is within that margin. Signs are counted likewise. A percentage is null where the mean size is within the margin. Agreement between methods doesn't show that they're right.", "quantities": [{"quantity": "the level above the valence band, in eV", "methods_and_checks": ["DFT, in supercells of 120 to 224 sites, with the screened hybrid HSE06, r²SCAN with 1/ε∞ of exact exchange (DD-r²SCAN), the middle-range hybrid HISS and plain r²SCAN. Each has its own band edges and its own curves, along the line between the two charges' minima. A small v is a vacancy. HSE06's levels passed their lab check, missing 55 measured ones, mostly in Si, Ge and GaN, by 0.13 eV on average (10% of the gap), while HISS's and r²SCAN's failed it. HSE06's differences within a host missed by 0.14 eV, nearly their own mean size, its only three in oxides were about 0.4 eV too shallow, and no gate oxide or silicon nitride was checked."], "members": [{"member": "(+1/0)", "note": "0 is never the stable charge. Its own record has further notes.", "HSE06": 0.75, "DD-r²SCAN": 0.69, "HISS": 0.96, "r²SCAN": 0.46}, {"member": "(0/-1)", "note": "0 is never the stable charge. Its own record has further notes.", "HSE06": 0.24, "DD-r²SCAN": 0.31, "HISS": 0.3, "r²SCAN": 0.19}, {"member": "(-2/-3)", "note": "-2 is never the stable charge. Its own record has further notes. It's outside the gap in r²SCAN.", "HSE06": 1.26, "DD-r²SCAN": 1.26, "HISS": 1.51, "r²SCAN": 1.02}], "agreement": {"margin": 0.03, "all methods": {"on_each_member's_sign": {"disagree": 0}, "on_each_pair's_order": {"disagree": 0}}, "DD-r²SCAN against HSE06": {"on_each_member's_sign": {"disagree": 0}, "on_each_pair's_order": {"disagree": 0}, "mean_difference": 0.00333, "mean_absolute_difference_as_percent_of_the_mean_size": 5.8, "mean_absolute_difference_in_changes_between_members_as_percent_of_their_mean_size": 12.7}, "HISS against HSE06": {"on_each_member's_sign": {"disagree": 0}, "on_each_pair's_order": {"disagree": 0}, "mean_difference": 0.173, "mean_absolute_difference_as_percent_of_the_mean_size": 23.1, "mean_absolute_difference_in_changes_between_members_as_percent_of_their_mean_size": 18.6}, "r²SCAN against HSE06": {"on_each_member's_sign": {"disagree": 0}, "on_each_pair's_order": {"disagree": 0}, "mean_difference": -0.193, "mean_absolute_difference_as_percent_of_the_mean_size": 25.8, "mean_absolute_difference_in_changes_between_members_as_percent_of_their_mean_size": 23.5}}}, {"quantity": "the mean of the two charges' relaxation energies, in eV", "methods_and_checks": ["DFT, in supercells of 120 to 224 sites, with the screened hybrid HSE06, r²SCAN with 1/ε∞ of exact exchange (DD-r²SCAN), the middle-range hybrid HISS and plain r²SCAN. Each has its own band edges and its own curves, along the line between the two charges' minima. A small v is a vacancy. These missed their lab check: 20 in HSE06, mostly in GaN, were too large by 0.17 eV on average (53% of their mean), as an offset and not a factor, though changes within a host were good to 28%."], "members": [{"member": "(+1/0)", "note": "0 is never the stable charge. Its own record has further notes."}, {"member": "(0/-1)", "note": "0 is never the stable charge. Its own record has further notes."}, {"member": "(-2/-3)", "note": "-2 is never the stable charge. Its own record has further notes."}]}, {"quantity": "the classical barrier to capturing an electron, in eV, where the level is in the gap and the curves give one under 2.5", "methods_and_checks": ["DFT, in supercells of 120 to 224 sites, with the screened hybrid HSE06, r²SCAN with 1/ε∞ of exact exchange (DD-r²SCAN), the middle-range hybrid HISS and plain r²SCAN. Each has its own band edges and its own curves, along the line between the two charges' minima. A small v is a vacancy. These missed their lab check: half of 16 in HSE06 were 0.12 to 2.3 eV where the measured activation energy is under 0.09, so a high one doesn't show that the real capture is slow."], "members": [{"member": "(+1/0)", "note": "0 is never the stable charge. Its own record has further notes. HSE06's is not found, as the level stops moving.", "r²SCAN": 0.04}, {"member": "(0/-1)", "note": "0 is never the stable charge. Its own record has further notes."}, {"member": "(-2/-3)", "note": "-2 is never the stable charge. Its own record has further notes."}]}, {"quantity": "the classical barrier to capturing a hole, in eV, where the level is in the gap and the curves give one under 2.5", "methods_and_checks": ["DFT, in supercells of 120 to 224 sites, with the screened hybrid HSE06, r²SCAN with 1/ε∞ of exact exchange (DD-r²SCAN), the middle-range hybrid HISS and plain r²SCAN. Each has its own band edges and its own curves, along the line between the two charges' minima. A small v is a vacancy. These missed their lab check: half of 16 in HSE06 were 0.12 to 2.3 eV where the measured activation energy is under 0.09, so a high one doesn't show that the real capture is slow."], "members": [{"member": "(+1/0)", "note": "0 is never the stable charge. Its own record has further notes. HSE06's, DD-r²SCAN's and HISS's rest on an extended curve.", "HSE06": 0.02, "DD-r²SCAN": 0.02, "HISS": 0.05, "r²SCAN": 0.0}, {"member": "(0/-1)", "note": "0 is never the stable charge. Its own record has further notes. HSE06's, DD-r²SCAN's, HISS's and r²SCAN's rest on an extended curve.", "HSE06": 0.06, "HISS": 0.07, "r²SCAN": 0.07}, {"member": "(-2/-3)", "note": "-2 is never the stable charge. Its own record has further notes. HSE06's is not found, as too few points count. In HSE06 the carrier moves to other atoms on the way to the valence band, and the curves follow it."}]}]}